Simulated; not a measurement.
{"formula": "Sr3Mg4Ga4", "space_group": "Immm", "property": "electric field gradients and quadrupole couplings", "method": {"name": "r²SCAN", "program": "dft", "known_error": "In our tests on 74 crystals, 83 quadrupole couplings of various elements lay typically 10% from the measured ones, and within 25% four times in five, though small ones can be far off."}, "notes": ["The gradients are for atoms at rest. Vzz is the tensor's principal value of largest size. A coupling is the size of eQVzz/h, for the isotope's tabulated quadrupole moment Q (Stone, IAEA, INDC(NDS)-0833, 2021). A site's number counts its element's sites in the structure's order."], "caution": "Some of these results are doubtful; see the notes after them.", "values": {"sites": {"Sr1": {"Vzz_1e21_V_per_m2": 2.14, "asymmetry": 0.81, "isotope": "87Sr", "quadrupole_coupling_size_MHz": 15.8, "highest_NQR_line_MHz": 2.49}, "Sr2": {"Vzz_1e21_V_per_m2": 5.65, "asymmetry": 0.23, "isotope": "87Sr", "quadrupole_coupling_size_MHz": 41.7, "highest_NQR_line_MHz": 6.92}, "Mg": {"Vzz_1e21_V_per_m2": -0.47, "asymmetry": 0.43, "isotope": "25Mg", "quadrupole_coupling_size_MHz": 2.25, "highest_NQR_line_MHz": 0.652}, "Ga1": {"Vzz_1e21_V_per_m2": 3.46, "asymmetry": 0.88, "Vzz_axis": "along a", "isotope": "69Ga", "quadrupole_coupling_size_MHz": 14.3, "highest_NQR_line_MHz": 8.03}, "Ga2": {"Vzz_1e21_V_per_m2": -3.89, "asymmetry": 0.14, "Vzz_axis": "along a", "isotope": "69Ga", "quadrupole_coupling_size_MHz": 16.1, "highest_NQR_line_MHz": 8.06}}}, "structure": {"cell": {"a": 4.69, "b": 7.733, "c": 15.641}, "sites": [["Sr", "2a", 0, 0, 0], ["Sr", "4j", 0.5, 0, 0.3748], ["Mg", "8l", 0, 0.3071, 0.3281], ["Ga", "4h", 0, 0.168, 0.5], ["Ga", "4i", 0, 0, 0.2177]], "relaxed_in": "r²SCAN", "starting_structure": "a calculated one from the Alexandria database"}, "ground_state": {"method": "r²SCAN", "program": "dft", "energy_above_hull_meV_per_atom": 38, "magnetic_order": "none"}, "notes_on_the_results": {"notes": ["By Löwdin's projections, Ga1's p orbital along the axis of Vzz holds 0.82 electrons, and the two across it 0.91 each on average; Ga2's p orbital along the axis of Vzz holds 1.19 electrons, and the two across it 1.06 each on average. These counts move charge from anions to cations, so they compare only between sites with like neighbours, and to about 0.03 electron. In our tests an imbalance of under 0.2 electron followed the gradient poorly.", "At Sr1, Sr2 and Mg, a coarser mesh of k-points may change the gradient by up to a quarter, or by 0.04 × 10²¹ V/m² where it is small.", "Where the asymmetry is near 1, Vzz's sign and axis say little."]}, "run_times": {"this_property": ["r²SCAN single point with electric field gradients, 2 runs (11 atoms): 10 s (384 k-points) and 15 s (648 k-points) on 16 vCPUs (AMD EPYC).", "r²SCAN single point (11 atoms, 384 k-points): 14 s on 16 vCPUs (AMD EPYC).", "Together these used 10 vCPU-minutes."]}}